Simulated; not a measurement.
{"formula": "Y6Ag3Al", "space_group": "P2_1/m", "property": "Bader charges", "method": {"name": "r²SCAN, with Bader's analysis of the density", "program": "our DFT code", "known_error": "In our tests on over 100 crystals, our DFT code's and VASP's mean charges of an element differed by 0.01 e in the median, and by about 0.3 e at most, in perchlorates, where our DFT code's match a calculation with all the electrons."}, "notes": ["Sites are numbered by element in the order of the structure's list, and are given only where an element's atoms differ by 0.05 e or more.", "A Bader charge is not an oxidation state: in a salt it's usually smaller, and in an alloy it also counts how the atoms share the space.", "Our own script averages the atoms' charges, and gives any maximum of the density on a bond between two like atoms of a non-metal or metalloid to those atoms.", "Electrons between the atoms, as in an electride, count as an atom's unless the density has a maximum there."], "values": {"mean_charges_e": {"Y": 1.34, "Ag": -1.95, "Al": -2.22}, "charges_of_unlike_sites_e": {"Y1": 1.46, "Y2": 1.39, "Y3": 1.37, "Y4": 1.1, "Y5": 1.32, "Y6": 1.44, "Ag1": -1.72, "Ag2": -2.47, "Ag3": -1.65}, "mean_basin_volumes_Å3": {"Y": 19.7, "Ag": 34.7, "Al": 38.1}}, "structure": {"cell": {"a": 9.11, "b": 5.02, "c": 11.703, "beta": 103.51}, "sites": [["Y", "2e", 0.0168, 0.25, 0.1138], ["Y", "2e", 0.1435, 0.25, 0.7085], ["Y", "2e", 0.3631, 0.25, 0.3532], ["Y", "2e", 0.6151, 0.25, 0.1672], ["Y", "2e", 0.6468, 0.25, 0.8923], ["Y", "2e", 0.7632, 0.25, 0.4828], ["Ag", "2e", 0.0394, 0.25, 0.3781], ["Ag", "2e", 0.2776, 0.25, 0.9685], ["Ag", "2e", 0.8405, 0.25, 0.7368], ["Al", "2e", 0.4469, 0.25, 0.6364]], "relaxed_in": "r²SCAN", "starting_structure": "a calculated one from the Alexandria database"}, "ground_state": {"method": "r²SCAN", "program": "our DFT code", "energy_above_hull_meV_per_atom": 54, "magnetic_order": "none"}, "run_times": {"this_property": ["Our DFT code, r²SCAN single point with Bader charges (20 atoms, 168 k-points): 31 s on 16 vCPUs (Intel Xeon)."]}}